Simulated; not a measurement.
{"formula": "GaBr3", "space_group": "P2_1/c", "property": "relaxed structure and ground state", "method": {"name": "rev-vdW-DF2", "program": "VASP 6.6.1", "in_general": "The crystal is relaxed with density functional theory in VASP, a plane-wave PAW code, using rev-vdW-DF2, a nonlocal van der Waals functional, with spin. DFT starts from a learned potential's guess (PET-MAD or PET-OMat) where that lies near the starting structure, and from the starting structure too where the guess goes far. A few collinear magnetic orders are tried wherever a moment survives, and the relaxation keeps the starting symmetry unless such an order lowers it. All this is at 0 K, for perfectly ordered crystals, without zero-point energy, spin–orbit coupling or a Hubbard U. VASP gives the energies, forces and stresses, and our own optimiser moves the atoms and the cell, with the stress corrected for the finite cutoff."}, "values": {"volume_Å3_per_atom": 32.15, "density_g_per_cm3": 4.0, "formation_energy_eV_per_atom": -0.778, "band_gap_eV": 2.86, "least_direct_gap_eV": 2.87, "magnetic_order": "none"}, "structure": {"cell": {"a": 8.883, "b": 5.554, "c": 10.941, "beta": 107.63}, "sites": [["Ga", "4e", 0.2022, 0.0016, 0.0498], ["Br", "4e", 0.0007, 0.729, 0.3822], ["Br", "4e", 0.331, 0.2433, 0.4501], ["Br", "4e", 0.3319, 0.7524, 0.713]], "relaxed_in": "rev-vdW-DF2", "starting_structure": "a measured one from the Crystallography Open Database", "before_relaxation": {"space_group": "P2_1/c", "cell": {"a": 8.874, "b": 5.637, "c": 11.006, "beta": 107.81}, "sites": [["Ga", "4e", 0.2005, 0.0022, 0.0496], ["Br", "4e", 0.0014, 0.7233, 0.385], ["Br", "4e", 0.3276, 0.2485, 0.4531], ["Br", "4e", 0.3297, 0.7439, 0.7096]]}}, "measured": ["Measured at an unlisted temperature: a = 8.874 Å, b = 5.637 Å, c = 11.006 Å and β = 107.81° (Zeitschrift für Kristallographie 219, 88, 2004; COD 8103998). The relaxed volume is 1.9% smaller. In the measured cell, the relaxed fractional coordinates put every atom within 0.06 Å of its measured place."], "notes_on_the_results": {"notes": ["Relaxed GaBr₃: space group P2_1/c, 16 atoms in the primitive cell, 32.15 Å³ per atom, 4.00 g/cm³", "Neighbours: Ga has 4 Br (2 at 2.29 and 2 at 2.49 Å) [GaBr₄ tetrahedron, angles 93 to 123°]. Br1 has 2 Ga at 2.49 Å (87° apart). Br2 has 1 Ga at 2.29 Å. Br3 has 1 Ga at 2.29 Å. The shortest Ga–Ga distance is 3.42 Å.", "The strongest bonds, judged by their lengths, form separate Ga₂Br₆ groups, and the shortest contact between those is Br–Br at 3.79 Å.", "Formation energy: −0.778 eV per atom, from α-Ga (space group Cmce) and solid Br₂ (space group Cmce).", "Magnetism: no moments survive from a start with parallel spins.", "Band gap (rev-vdW-DF2): 2.86 eV, indirect, from a point near k = (0.29, 0.33, 0.37) to Γ. The least direct gap is 2.87 eV, at Γ. Here k is in the reciprocal axes of the conventional cell."]}, "run_times": {"this_calculation": ["VASP, rev-vdW-DF2 single point (16 atoms, 12 k-points, spin-polarised, light settings): 52 s on 32 vCPUs (AMD EPYC).", "The learned potential PET-OMat, finite-difference Hessian to precondition DFT's relaxation, 2 runs (16 atoms): 11 to 12 s each on 4 vCPUs (AMD EPYC).", "VASP, rev-vdW-DF2 relaxation, 2 runs (16 atoms): 2.6 min (36 k-points, 3 steps) and 3.6 min (12 k-points, 6 steps) on 32 vCPUs.", "VASP, rev-vdW-DF2 single point with band energies (16 atoms, 24 k-points, bands at 102 k-points): 3.5 min on 32 vCPUs (AMD EPYC).", "Together these used 5.7 vCPU-hours."]}}